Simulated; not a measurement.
{"formula": "C24H20BNa", "space_group": "I-42m", "property": "large polarons", "method": {"name": "r²SCAN+rVV10, by Fröhlich's model and Feynman's solution of it, from the band masses, the Born charges and the vibrations at Γ, with the response to a field in r²SCAN", "program": "dft", "known_error": "In our tests on six simple semiconductors and halides, the electrons' coupling lay within 20% of the value that follows from measurements in five (listed by Devreese, arXiv:cond-mat/0004497) and was half of it in CuCl (whose measured phonon we took from memory), and holes, edges of d or f bands and compounds of Pb, Bi or Po weren't tested."}, "notes": ["Masses are in electron masses, at the polar phonons' energy from each band edge, and α is the Fröhlich coupling. The model leaves out short-range forces, which can trap a carrier whatever its α.", "Here k is in the reciprocal vectors of the cell that is given.", "The remaining notes are on the crystal's structure and ground state.", "The gap in r²SCAN+rVV10 is typically 20 to 30% too narrow, by our tests."], "caution": "Some of these results are doubtful; see the notes after them.", "structure": {"cell": {"a": 11.332, "c": 7.126}, "sites": [["Na", "2a", 0, 0, 0], ["B", "2b", 0, 0, 0.5], ["C", "8i", 0.0804, 0.0804, 0.3584], ["C", "8i", 0.2149, 0.2149, 0.0976], ["C", "16j", 0.0402, 0.1891, 0.2876], ["C", "16j", 0.1063, 0.2557, 0.1613], ["H", "8i", 0.2337, 0.2337, 0.499], ["H", "16j", 0.0445, 0.2231, 0.6661], ["H", "16j", 0.0732, 0.3401, 0.1123]], "relaxed_in": "r²SCAN+rVV10", "starting_structure": "a measured one from the Crystallography Open Database"}, "values": {"electron_frohlich_coupling": null, "electron_polaron_binding_meV": null, "electron_polaron_mass_m_e": null, "hole_frohlich_coupling": null, "hole_polaron_binding_meV": null, "hole_polaron_mass_m_e": null, "mean_longitudinal_polar_phonon_meV": null}, "ground_state": {"method": "r²SCAN+rVV10", "program": "dft", "energy_above_hull_meV_per_atom": 142, "magnetic_order": "none"}, "notes_on_the_results": {"notes": ["A vibration at Γ is too near zero to tell whether the crystal would distort. It lies at 30i cm⁻¹, and its kinetic energy is 83% C and 17% H.", "ε∞ is 2.79. What follows is for the undistorted crystal, and leaves out any vibration that stays imaginary with the long wave's own field. By the others, 1/ε∞ − 1/ε₀, as a mean over directions, is 0.0745. The longitudinal polar modes that screen most lie between 8 and 91 meV. One mean stands for them only roughly. Of all this, only ε∞ counts as a value.", "Electrons, at a point near k = (0, 0, 0.32): the conductivity mass is 1.8, and α uses ⟨√m⟩² = 1.8. Summed over the polar modes, α is 3.21, and with a mean phonon of 16 meV the length √(ħ/2mω) is 11.5 Å. The polaron is bound by 52.8 meV, and its mass is 3.7. Another valley at a point near k = (0.71, 0.29, 0.25), 0.09 eV further from the gap, is left out. None of these numbers for the electrons counts as a value, since the crystal may distort.", "Holes, at the zone-boundary point k = (0.5, 0.5, 0): the conductivity mass is 3.6, and α uses ⟨√m⟩² = 6.3. Summed over the polar modes, α is 6.07, and with a mean phonon of 15 meV the length √(ħ/2mω) is 6.3 Å. The polaron is bound by 105 meV, and its mass is 790. With the band's anisotropy, the coupling is taken to add to the polaron's mass as α = 11.38 would in a round band. By direction and band, the masses run from about 1.3 to 170 or more, so one mass stands for them only roughly. The polaron's binding and mass are unsure, since so strongly coupled a carrier may well trap itself and hop, which a large polaron's model doesn't describe. None of these numbers for the holes counts as a value, since the crystal may distort.", "The remaining notes are on the crystal's structure and ground state.", "Its volume ends 7% smaller than in the measured structure from which it began. The calculation leaves out thermal and zero-point expansion."]}, "run_times": {"this_property": ["r²SCAN+rVV10 finite-difference Γ-point phonons with their ground state (46 atoms, 24 k-points): 3.0 min on 16 vCPUs (AMD EPYC).", "r²SCAN DFPT permittivity and Born charges with their ground state (46 atoms, 24 k-points, further k-points of its own for the field's response): 15 s on 16 vCPUs (AMD EPYC).", "r²SCAN+rVV10 single point with band energies, 4 runs (46 atoms, 24 k-points): from 8 s (bands at 17 k-points) to 21 s (bands at 50 k-points) on 16 vCPUs, summing to 60 s.", "r²SCAN+rVV10 single point with band energies, 2 runs (46 atoms, 24 k-points, bands at 1 k-point): 12 to 17 s each on 4 vCPUs.", "Together these used 70 vCPU-minutes."]}}